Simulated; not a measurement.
{"formula": "Mg15Mn", "space_group": "P-6m2", "property": "magnetocrystalline anisotropy and orbital moments", "method": {"name": "r²SCAN with spin–orbit coupling, in the projected form, by second variation, summed by tetrahedra", "program": "dft", "known_error": "On 20 ferromagnetic metals in our tests, given their measured structures and orders, it had the measured easy direction for 16 and the anisotropy constant within a factor of two for 10, but another order can reverse its sign. r²SCAN has no unique form for spins that can tilt. On 60 random magnets with small cells, in the DFT code but with smearing, older PAW data and coarser k-meshes, the spin–orbit part in its multicollinear form, which we trust less, differed from the projected form's by a median of 21%, and had the other sign for 6. In the projected form, second variation came within 10% of self-consistent runs for 56 of the 58 of those that had both."}, "notes": ["The anisotropy is for 0 K, and includes the dipolar energy. We haven't tested the orbital moments against measurements.", "An element's sites are numbered as they come in the structure.", "The remaining notes are on the crystal's structure and ground state.", "r²SCAN can give a metal moments that are too large, or that the real one lacks, and can choose the wrong order."], "structure": {"cell": {"a": 6.319, "c": 10.179}, "sites": [["Mg", "1a", 0, 0, 0], ["Mg", "2h", "1/3", "2/3", 0.2489], ["Mg", "3j", 0.5007, 0.4993, 0], ["Mg", "3k", 0.4997, 0.5003, 0.5], ["Mg", "6n", 0.8358, 0.1642, 0.2555], ["Mn", "1b", 0, 0, 0.5]], "relaxed_in": "r²SCAN", "starting_structure": "a calculated one from the Alexandria database"}, "values": {"anisotropy_constant_MJ_per_m3": -0.014, "anisotropy_energy_meV_per_magnetic_atom": -0.031, "easy_plane_at_right_angles_to": "c", "direction_is_clear_of_the_k_point_error": true, "spin_magnetisation_T": 0.14, "orbital_moments_μB": {"spins along c": {"Mn": 0.016}, "spins along a": {"Mn": 0.016}}}, "ground_state": {"method": "r²SCAN", "program": "dft", "energy_above_hull_meV_per_atom": 22, "magnetic_order": "ferromagnetic"}, "notes_on_the_results": {"notes": ["Spin–orbit coupling is added to the collinear state by second variation. In r²SCAN the spin moments within atomic spheres are Mg4 −0.04, Mn 4.32 μB.", "The spins lie in the plane at right angles to c. Along c they cost 0.0307 meV per magnetic atom more, so K = −0.0140 MJ/m³, to within about 0.0055 from the k-points and how they are summed.", "In meV per magnetic atom, the energy along a less that along c is made of −0.0187 from spin–orbit coupling in second variation with smearing, +0.0003 from removing the smearing and −0.0123 from the dipolar fields between the atoms (without a sample's shape). Half the change in each element's spin–orbit energy is Mg −0.0008, Mn −0.0177. That splits what two elements cause together equally between them, and would add up to the first part if second order were exact.", "Orbital moments are means over a site's atoms, projected on orthogonalised (Löwdin) atomic orbitals, in second variation, and positive where parallel to the atom's spin.", "The anisotropy field 2|K|/M would be 0.255 T, but no field, magnetic hardness or energy product is given as a value where μ₀M is under 0.2 T.", "The dipolar part is summed over the spin density of the run without spin–orbit coupling. It leaves out each atom's field on itself, taking an atom to be all the points that lie nearest to it. With touching spheres as the atoms, it would be −0.0122 meV per magnetic atom, in place of −0.0123.", "In its projected form, r²SCAN sees the spin density only along the direction that is being tested, so a tilt of the spins away from that direction has no exchange field.", "The finest k-mesh has 1,152 points. The directions' energies are summed on it by tetrahedra, which have no smearing but converge more slowly with the k-mesh. The density, the spin and orbital moments and the elements' shares have a Gaussian smearing of 0.1 eV. The PAW data and the cutoff, of 528 eV, are the defaults of the DFT code."]}, "run_times": {"this_property": ["r²SCAN single point (16 atoms, 144 k-points, spin-polarised): 64 s on 4 vCPUs (Intel Xeon).", "NumPy and SciPy, dipolar sum over the spin density: 20 s on 4 vCPUs (Intel Xeon).", "r²SCAN single point with force-theorem magnetic anisotropy, continued from the converged state (16 atoms, 144 k-points, 1,152-point k-mesh for the non-self-consistent bands, spin-polarised): 6.8 min on 4 vCPUs (Intel Xeon).", "Together these used 33 vCPU-minutes."]}}